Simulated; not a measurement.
{"formula": "LuYO3", "space_group": "P6_3/mmc", "property": "refractive index and optical absorption", "method": {"name": "r²SCAN by independent particles, moved to HSE06's gap, without excitons, local fields, phonons or spin–orbit coupling", "program": "dft", "known_error": "In our tests on 54 crystals with direct gaps over 1.2 eV, it missed the refractive index measured below the gap by 3% on average, while Abbe numbers were about a quarter too high, and absorption near the edge was often only half the measured."}, "notes": ["r²SCAN puts lutetium's filled 4f level too high, so it may form the valence top here or mix into it, where a real crystal's doesn't.", "The remaining notes are on the crystal's structure and ground state.", "The gap in r²SCAN is typically 20 to 30% too narrow, by our tests."], "caution": "Some of these results are doubtful; see the notes after them.", "values": {"refractive_index_at_long_wavelengths": 1.91, "electronic_permittivity": 3.64, "refractive_index_at_589_nm": 1.94, "refractive_index_at_589_nm_by_polarisation": {"across c": 1.96, "along c": 1.9}, "birefringence_at_long_wavelengths": 0.06, "birefringence_at_589_nm": 0.064, "abbe_number": 45, "onset_of_direct_absorption_at_1_per_μm_eV": 5.29, "onset_above_band_gap_eV": 0.48, "onset_of_direct_absorption_at_10_per_μm_eV": 6.45, "direct_absorption_at_589_nm_per_μm": 0, "efficiency_of_an_ideal_solar_cell_0.5_μm_thick_by_direct_absorption_percent": 0.0}, "structure": {"cell": {"a": 3.648, "c": 12.694}, "sites": [["Lu", "2c", "1/3", "2/3", 0.25], ["Y", "2a", 0, 0, 0], ["O", "2b", 0, 0, 0.25], ["O", "4f", "1/3", "2/3", 0.0782]], "relaxed_in": "r²SCAN", "starting_structure": "a calculated one from the Materials Project"}, "ground_state": {"method": "r²SCAN", "program": "dft", "energy_above_hull_meV_per_atom": 75, "magnetic_order": "none"}, "notes_on_the_results": {"notes": ["Every transition is moved up by 1.15 eV, which makes the least direct gap 4.81 eV, as in HSE06. That is also its band gap.", "The transition across r²SCAN's least direct gap, at Γ, is weak: its Kane energy 2|p|²/m is 0.68 eV, as a mean over polarisations (0.00 across c and 2.0 along c). The first transition at that point whose mean Kane energy is 1 eV or more lies 0.50 eV higher.", "Direct absorption that is under 1 per μm, but can still matter in a thick piece, begins at the least direct gap of 4.81 eV.", "Some polarisation reaches 1 per μm at 4.87 eV, and at 5.33 eV all of them do, a spread of 0.46 eV. By axis, it is first reached at 5.33 eV across c and 4.87 eV along c.", "Up to 12 eV, the mean ε₂, smoothed, has peaks of 5.3 at 8.1 eV, 5.7 at 9.5 eV and 6.2 at 10.9 eV.", "Spin–orbit coupling, which is left out, narrows the band gap by 0.09 eV, and may move the onsets by as much.", "The onsets share the error of HSE06's gap. In our tests on crystals other than halides to which it gave 4 to 6 eV, HSE06 missed 14 measured band gaps by 0.4 eV on average, nearly always too narrow, and 28 edges of absorption by as much, either way.", "The remaining notes are on the crystal's structure and ground state.", "Another structure of this formula, one built by analogy with a form of TmYO₃, in space group C2, lies 73 meV per atom below the crystal."]}, "run_times": {"this_property": ["HSE06 single point with band energies (10 atoms, 50 k-points, bands at 3 k-points): 8 s on 16 vCPUs (AMD EPYC).", "r²SCAN single point with independent-particle optics, 2 runs (10 atoms, 192 k-points): 11 s (1 k-point for the optics, 39 empty bands) and 3.6 min (52 empty bands) on 4 vCPUs (AMD EPYC).", "Together these used 17 vCPU-minutes."]}}